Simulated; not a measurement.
{"defect": "a vacancy of N", "passivant": "2 H", "place": "3.4 Å into the amorphous Si₃N₄ from interface 1, the metal face, (0001), of Al₀.₂₅Ga₀.₇₅N under Si₃N₄", "stack": "Si₃N₄ on the polar faces of Al₀.₂₅Ga₀.₇₅N", "series": ["the passivants of one N vacancy (at N262, a vacancy of N) in a stack of Si₃N₄ on the polar faces of Al₀.₂₅Ga₀.₇₅N, by the passivant", "2 H at the N vacancy of amorphous Si₃N₄ in a stack of Si₃N₄ on the polar faces of Al₀.₂₅Ga₀.₇₅N, by its depth at interface 1, the metal face, (0001), of Al₀.₂₅Ga₀.₇₅N under Si₃N₄", "2 H, at the vacancy that N262 leaves in a stack of Si₃N₄ on the polar faces of Al₀.₂₅Ga₀.₇₅N, and in stacks of the same bonding, by the channel's share of Al"], "model": "The clean cell has 292 atoms and is 11.5 × 11.5 Å in the plane. It repeats 12 Å of Al₀.₂₅Ga₀.₇₅N and 11 Å of amorphous Si₃N₄, with no vacuum. In the plane the Al₀.₂₅Ga₀.₇₅N has r²SCAN's lattice constant of GaN (a = 3.184 Å). About a quarter of each plane's cations are Al, at random, but its band edges are an ordered alloy's. The film is one small network of about 3.0 g/cm³, which stands in for the glass. 10% of its atoms are H, which its band edges and permittivity leave out. Interface 1 has ten Ga–N and three Al–N bonds to the film. Interface 2 has seven N–Si bonds to the film, with three threefold N atoms left unbonded to it. Both faces' bonding was chosen by counting electrons, to fill every bond and to offset the crystal's polarisation. In r²SCAN the highest filled level, which lies mostly on N in the film, is 0.5 eV over the channel's valence edge. The cell has one twofold N atom, five fourfold N atoms and one fivefold Si atom. The cell has the bonds of a model of Si₃N₄ on the polar faces of GaN. That is one of 48 networks that were annealed by switching bonds under a model of springs, with 21 H atoms on chosen sorts of site. The learned potential PET-MAD relaxed the lowest, and r²SCAN chose among eight for a low energy, a clean gap, a small field in the channel and a usual density. The cell was aged until 47 anneals and pushes with PET-MAD proposed nothing that r²SCAN put 0.01 eV lower. r²SCAN then relaxed its atoms and its period. A real interface has many local structures, and this is only one.", "method": "Plane-wave PAW DFT in our DFT code, with waves that fade out about a cutoff of 510 eV and end at 561, the one k-point (¼, ¼, ¼) and 0.01 eV of Gaussian smearing. The meta-GGA r²SCAN and the screened hybrid HSE06 each relaxed all the atoms, at a fixed lattice. The learned potential PET-MAD, which knows no charge, relaxed 72 starts of the bare defect and 60 with the passivant, and proposed their forms. Rough neutral single points, and then the relaxed states' orbitals, suggested which charges could be stable with the Fermi level between about 0.3 and 5.0 eV on HSE06's scale below. No charge past ±4 was tried, nor past ±2 in a cell that differs from the clean one only by an O atom or an added H. r²SCAN relaxed the likeliest forms, and any that were built by rule, with the charge +3, +2, +1, 0, −1 or −2 when bare and +3, +2, +1, 0, −1, −2 or −3 with the passivant. In each charge that the bare defect or the passivated one held, it also relaxed any new form among the lowest two that another learned potential found from those forms and 32 or more distortions. For the bare and the passivated defect that search had two rounds, whose starts and forms are counted together, repeats included. The second had more and other distortions, and handed up to twice as many forms to r²SCAN. A state of the lone interstitial had counted only by a dangling bond that the defect had made further out, so its charge and those beside it then had two more rounds of the search from distortions. In the end, in the model of the images, one Gaussian and its dipole were replaced, unless that gave a lower energy, by three Gaussian charges of either sign, at the defect's centre and 4 Å above and below it, which add up to its own and are fitted to the far atoms' potential. The forms were then ranked again. HSE06 relaxed the lowest of them, and further starts. Each charge's lowest state was then solved again with a free spin and a search for lower electronic states. A charge counts only if it stays at the defect, and its periodic images are removed by this study's own solution of Komsa and Pasquarello's model for layered dielectrics. The single points are only of the charges that HSE06 holds. So small a cell can't show a shallow level. A layer's band edges are calculated apart, in the same functional on a k-mesh, and lined up by the potential at its inner atoms. They are the bulk material's, and lack a thin layer's confinement, though a monolayer's are those of the lone sheet. A crystal's have r²SCAN's shift from spin–orbit coupling, which nothing else has, and a glass's lie in the tails of its bands. No energy has vibrations or temperature.", "known_errors": "Against 10 measured activation energies of H₂'s reaction with dangling bonds and of the H's loss, with zero-point terms, HSE06 was 0.35 eV off on average (16% of their size). That missed our marks, but beat predicting no change between like cases. The others' mean misses were: HISS 0.36 eV (17%), r²SCAN 0.39 eV (18%). At the Si and Ge of a channel, its barriers counted from H₂ in the gas were on average 0.33 eV too low (21%), and its energies to free an H atom 0.48 eV too high (18%). Some of the measured barriers count from H₂ dissolved in the oxide, which could move that first error by 0.1 eV (6%) either way. Those are all in Si, SiGe, SiC or SiO₂, and no other material's, passivant's or step's energy was checked. r²SCAN's anharmonic X–H stretches were on average 2.6% from 12 measured ones, some of them on free surfaces. That failed our check, as it did no better between like cases than predicting no change. Against 10 measured levels of dangling bonds at Si and SiC under SiO₂, HSE06 was 0.58 eV off on average (28% of the gap). That failed our check, as it did no better between like cases than predicting no change. On Si its +1/0 levels were on average 0.31 eV too low (28%), and its 0/−1 levels 0.13 eV too high (12%). On SiC those of a C adatom over a second-layer C, which may not be the measured centre, were 2.01 eV too high (62%). On the hollow site, which was tried afterwards, its +1/0 level was 0.43 eV too low (13%), and its 0/−1 level 0.92 eV too high (28%). Against 46 measured levels of main-group defects in bulk crystals, placed in the middle of such stacks' channels, HSE06 gave a value for 43, and was 0.13 eV off on average (7% of the gap). That missed our marks, but beat predicting no change between like cases. Against 24 measured levels of transition metals placed likewise, HSE06 was 0.18 eV off on average (13% of the gap). That passed our check. Against 9 measured levels in insulators, which are less surely assigned, HSE06 gave a value for 7, and was 0.54 eV off on average (8% of the insulator's calculated gap), mostly too low. That missed our marks, but beat predicting no change between like cases. Against 36 measured valence offsets at insulators, HSE06 was 0.73 eV off on average (36% of their size), mostly too low. That missed our marks, but beat predicting no change between like cases. HSE06's isotropic hyperfine couplings were a median of 22% from 9 measured ones. That missed our marks, but beat predicting no change between like cases. This stack's HSE06 barrier for holes from Al₀.₂₅Ga₀.₇₅N into amorphous Si₃N₄, at its (0001) face, is 0.83 eV (19% of the latter layer's calculated gap) under one laboratory's measurement. This stack's HSE06 barrier for electrons from Al₀.₂₅Ga₀.₇₅N into amorphous Si₃N₄, at its (0001) face, is 0.70 eV (94%) over one laboratory's measurement. At the nitride's K centre (a dangling bond on Si with three N behind it), HSE06 had the neutral's spin on that Si, as measured, at 6 of 6 sites, and the measured negative U at 2 of 6 sites (with no value at 1). The mean of its two levels was 1.22 eV too low (27% of the gap). This is no independent check. A 4×4 k-mesh moved r²SCAN's formation energies of seven defects by up to 0.03 eV (about 1%) in a stack on Si that is 12 Å wide, and a Si vacancy's by 0.18 eV (about 5%) in one of 11 Å. The search for forms had one round unless the method says two, and it can miss a lower one, above all in a glass. After one round, a harder search put some charge over 0.1 eV lower in r²SCAN in 18 of 70 random defects, by 0.55 eV on average (19% of those formation energies) and up to 1.3. After two, a third round did so in 8 of 50 others, by 0.47 eV on average (23% of those formation energies) and up to 1.0. A state with fewer than two unpaired electrons had our DFT code's light search for lower electronic states, and its standard one lowered none of 180 such states. In 139 defects, VASP's r²SCAN levels on the same structures differed by 0.02 eV on average (0.8% of the first layer's HSE06 gap). In 73 cases drawn at random, a wider search from another seed found a passivated form over 0.1 eV lower in r²SCAN for 21, by up to 3.44 eV (74% of its binding energy). In 69 cases, VASP's r²SCAN binding energy on the same structures differed by 0.03 eV on average (0.5%).", "notes": ["The lone interstitial: In HSE06's charge +1 it brings the new bond N245–H293. In HSE06's charge −1 it brings the new bonds H164–N175 and Si224–H293. In HSE06's charge 0 the defect's rebonding has left Si196 short of a bond, about 7 Å away and 0.7 Å into the amorphous Si₃N₄ from interface 2, the N face, (000-1), of Al₀.₂₅Ga₀.₇₅N under Si₃N₄. In HSE06's charge 0 the defect's rebonding has left Si224 short of a bond, about 4 Å away and 2.4 Å into the amorphous Si₃N₄ from interface 2, the N face, (000-1), of Al₀.₂₅Ga₀.₇₅N under Si₃N₄. In charge 0 an unpaired electron is centred there. A carrier on such an atom counts as staying at the defect, but the place given and the model of the images don't follow it there. In HSE06's charge −1 one of the stack's own H atoms has left its bond (N6–H164), which makes another defect. Its energy and levels include that reaction.", "In HSE06 the valence band of amorphous Si₃N₄ reaches into the gap of Al₀.₂₅Ga₀.₇₅N, to 0.60 eV, so a level or a Fermi level under that lies in that band.", "Bare: In HSE06 these atoms have left their sites in the clean stack, by up to 1.5 Å: in charge 0 and −1, Si225. The energies and levels of such a charge include that rearrangement.", "Bare: In charge −1 the atoms ended in different forms in HSE06 and r²SCAN, so part of their difference is one of structure.", "With the passivant: In HSE06 these atoms have left their sites in the clean stack, by up to 1.5 Å: in charge +1, Si225. The energies and levels of such a charge include that rearrangement.", "With the passivant: In charge +3 and −1 the atoms ended in different forms in HSE06 and r²SCAN, so part of their difference is one of structure.", "With the passivant: A level within about 1 eV of an edge of amorphous Si₃N₄ may be that of a carrier which the glass traps by itself, beside the defect.", "The interstitial H that some binding energies count from isn't at the named place in every charge. In HSE06 its charge −1 lies 3.3 Å into the amorphous Si₃N₄."], "conventions": "Edges, levels and orbitals count from each functional's own valence edge of Al₀.₂₅Ga₀.₇₅N, where that layer comes nearest to the bare defect, though a lone interstitial inside that layer counts from the edge at its own place. A built-in field makes that edge vary with depth, which moves any energy that changes the charge. A binding energy is what it takes to remove the passivant, and a reaction energy is negative where passivation gives energy off. An energy at an edge or at mid-gap has the Fermi level there in Al₀.₂₅Ga₀.₇₅N, and each defect in its lowest held charge. Atoms keep their numbers in the clean stack, added ones follow those, and z runs across the layers. Each near atom is at its periodic image nearest the defect, so a bond may cross the cell's edge. An IAO charge is an atom's charge in our DFT code's intrinsic atomic orbitals.", "band_edges_eV": {"HSE06": {"Al₀.₂₅Ga₀.₇₅N": {"valence": 0.0, "conduction": 3.72}, "amorphous Si₃N₄": {"valence": 0.6, "conduction": 5.04}}, "HISS": {"Al₀.₂₅Ga₀.₇₅N": {"valence": 0.0, "conduction": 4.6}, "amorphous Si₃N₄": {"valence": 0.54, "conduction": 5.81}}, "TASK": {"Al₀.₂₅Ga₀.₇₅N": {"valence": 0.0, "conduction": 3.68}, "amorphous Si₃N₄": {"valence": 0.68, "conduction": 5.19}}, "r²SCAN": {"Al₀.₂₅Ga₀.₇₅N": {"valence": 0.0, "conduction": 2.9}, "amorphous Si₃N₄": {"valence": 0.67, "conduction": 4.23}}, "G₀W₀ from HSE06, in the bulk crystal, on HSE06's scale, with no like correction to the defect's levels": {"known_error": "G₀W₀'s edges aren't shown to be better than the hybrids'. It has no vertex terms or vibrations, its gap of Si is 1.41 eV, or 26% over the 1.12 measured at room temperature, and a start from r²SCAN made seven crystals' gaps 6 to 15% narrower.", "Al₀.₂₅Ga₀.₇₅N": {"valence": -0.83, "conduction": 3.66}}}, "binding_energy_eV": {"against 2 free H atoms": {"with both in charge +1": {"HSE06": 5.4, "r²SCAN": 5.41}, "with both in charge 0": {"HSE06": 5.03, "HISS": 5.2, "r²SCAN": 5.18}, "with both in charge −1": {"HSE06": 5.01, "HISS": 5.36, "r²SCAN": 5.12}, "at the valence edge": {"HSE06": 8.32, "r²SCAN": 7.22}, "at mid-gap": {"HSE06": 5.4, "r²SCAN": 5.41}, "at the conduction edge": {"HSE06": 5.01, "HISS": 5.36, "r²SCAN": 5.12}}}, "effect on the gap of Al₀.₂₅Ga₀.₇₅N": {"bare, it has a deep level in the gap; with the passivant, it has a deep level in the gap": ["HSE06", "HISS", "TASK", "r²SCAN"]}, "lowest_held_charges_as_the_Fermi_level_rises_through_that_gap": {"bare": {"HSE06": ["+1", "0", "−1"], "HISS": ["+1", "0", "−1"], "TASK": ["+1", "0", "−1"], "r²SCAN": ["+1", "0", "−1"]}, "passivated": {"HSE06": ["+3", "+1", "−1"], "HISS": ["+3", "+1", "−1"], "TASK": ["+3", "+1", "0", "−1"], "r²SCAN": ["+3", "+1", "0", "−1"]}}, "charge_transition_levels_eV": {"bare": {"0/−1": {"HSE06": 3.02, "HISS": 3.6, "TASK": 2.78, "r²SCAN": 2.5}}, "passivated": {"+3/+2, which are never the lowest together in HSE06": {"HSE06": 2.25, "HISS": 2.83, "TASK": 1.91, "r²SCAN": 1.48}, "+3/+1": {"HSE06": 1.46, "HISS": 1.93, "TASK": 1.16, "r²SCAN": 0.91}, "+2/+1, which are never the lowest together in HSE06": {"HSE06": 0.68, "HISS": 1.02, "TASK": 0.41, "r²SCAN": 0.33}, "+1/0, which are never the lowest together in HSE06": {"HSE06": 3.22, "HISS": 3.58, "TASK": 2.58, "r²SCAN": 2.47}, "+1/−1": {"HSE06": 3.13, "HISS": 3.51, "TASK": 2.7, "r²SCAN": 2.51}, "0/−1, which are never the lowest together in HSE06": {"HSE06": 3.04, "HISS": 3.44, "TASK": 2.83, "r²SCAN": 2.56}}}, "agreement_of_the_functionals": {"spread_of_the_binding_energy_at_mid-gap": "0.18 eV, or 3% of HSE06's binding energy", "all_give_the_reaction_with_the_elements_one_sign": true}, "bare_at_mid-gap_in_HSE06": [{"charge": "+1", "net_spin_moment_mu_B": 0, "atoms": [{"atom": "Si202", "bonds_angstrom": {"N247": 1.733, "N289": 1.748, "N284": 1.763, "Si225": 2.625}, "bond_angles_degrees": [86.8, 98.7, 99.8, 108.4, 127.0, 129.3], "iao_charge": 1.11, "iao_charge_in_the_clean_stack": 1.49}, {"atom": "Si225", "bonds_angstrom": {"N287": 1.717, "N255": 1.762, "N275": 1.8, "Si202": 2.625}, "bond_angles_degrees": [98.3, 99.4, 100.1, 101.6, 111.4, 138.8], "iao_charge": 1.12, "iao_charge_in_the_clean_stack": 1.5}, {"atom": "Si198", "bonds_angstrom": {"N243": 1.68, "N253": 1.688, "N238": 1.698, "N133": 2.063}, "bond_angles_degrees": [95.1, 97.0, 97.6, 114.4, 118.1, 123.7], "iao_charge": 1.47, "iao_charge_in_the_clean_stack": 1.47}], "distances_across_the_defect_angstrom": {"Si202–Si225": 2.63, "Si202–Si198": 3.56, "Si225–Si198": 3.81}, "new_bonds_angstrom": {"N133–Si198": 2.06, "Si202–Si225": 2.63}, "largest_move_of_a_host_atom_angstrom": {"within 5 Å": 0.81, "beyond": 0.09}, "localised_orbitals": [{"eV": 4.66, "spin": "both", "filling": 0.0, "share_on_the_near_atoms": 0.48, "largest_shares": {"Si225": 0.16, "Si202": 0.15, "Si201": 0.05, "N275": 0.03}}, {"eV": 5.04, "spin": "both", "filling": 0.0, "share_on_the_near_atoms": 0.41, "largest_shares": {"Si202": 0.09, "Si225": 0.07, "Si198": 0.05, "H170": 0.03}}], "included_correction_for_periodic_images_eV": 0.13}], "passivated_in_HSE06": [{"charge": "+3", "net_spin_moment_mu_B": 0, "atoms": [{"atom": "H293", "bonds_angstrom": {"N253": 1.02}, "iao_charge": 0.32}, {"atom": "H294", "bonds_angstrom": {"Si202": 1.484}, "iao_charge": -0.19}, {"atom": "Si202", "bonds_angstrom": {"H294": 1.484, "N289": 1.706, "N247": 1.719, "N284": 1.729}, "bond_angles_degrees": [103.0, 103.9, 110.3, 112.2, 112.6, 114.4], "iao_charge": 1.3, "iao_charge_in_the_clean_stack": 1.49}, {"atom": "Si225", "bonds_angstrom": {"N255": 1.669, "N287": 1.686, "N275": 1.696, "N245": 1.87}, "bond_angles_degrees": [89.6, 92.2, 101.1, 108.6, 109.0, 140.0], "iao_charge": 1.5, "iao_charge_in_the_clean_stack": 1.5}, {"atom": "Si198", "bonds_angstrom": {"N243": 1.66, "N238": 1.688, "N253": 1.803, "N133": 1.892}, "bond_angles_degrees": [99.2, 99.5, 100.4, 112.7, 117.9, 121.1], "iao_charge": 1.49, "iao_charge_in_the_clean_stack": 1.47}], "distances_across_the_defect_angstrom": {"Si202–Si198": 3.66, "Si202–Si225": 3.86, "Si225–Si198": 4.76}, "new_bonds_angstrom": {"N133–Si198": 1.89, "Si202–H294": 1.48, "Si225–N245": 1.87, "N253–H293": 1.02}, "largest_move_of_a_host_atom_angstrom": {"within 5 Å": 0.95, "beyond": 0.68}, "localised_orbitals": [{"eV": 4.28, "spin": "both", "filling": 0.0, "share_on_the_near_atoms": 0.49, "largest_shares": {"Si225": 0.19, "N275": 0.07, "H294": 0.06, "N255": 0.06}}], "included_correction_for_periodic_images_eV": 1.17}, {"charge": "+2", "net_spin_moment_mu_B": 1, "atoms": [{"atom": "H293", "bonds_angstrom": {"N253": 1.023}, "iao_charge": 0.32}, {"atom": "H294", "bonds_angstrom": {"Si225": 1.51}, "iao_charge": -0.17}, {"atom": "Si202", "bonds_angstrom": {"N289": 1.695, "N284": 1.707, "N247": 1.718}, "bond_angles_degrees": [103.7, 105.9, 115.2], "iao_charge": 1.27, "iao_charge_in_the_clean_stack": 1.49}, {"atom": "Si225", "bonds_angstrom": {"H294": 1.51, "N287": 1.689, "N255": 1.712, "N275": 1.738}, "bond_angles_degrees": [103.1, 105.0, 105.7, 107.0, 112.0, 124.1], "iao_charge": 1.31, "iao_charge_in_the_clean_stack": 1.5}, {"atom": "Si198", "bonds_angstrom": {"N243": 1.669, "N238": 1.685, "N253": 1.8}, "bond_angles_degrees": [107.5, 114.0, 121.8], "iao_charge": 1.27, "iao_charge_in_the_clean_stack": 1.47}], "distances_across_the_defect_angstrom": {"Si202–Si198": 2.92, "Si202–Si225": 3.32, "Si225–Si198": 3.6}, "new_bonds_angstrom": {"Si225–H294": 1.51, "N253–H293": 1.02}, "largest_move_of_a_host_atom_angstrom": {"within 5 Å": 0.34, "beyond": 0.18}, "hirshfeld_spins": {"Si198": 0.23, "Si202": 0.21, "Si225": 0.1, "N238": 0.09}, "hyperfine_couplings_MHz": [{"atom": "Si202", "isotope": "Si-29", "isotropic": -265.1, "principal_values": [-312.2, -242.0, -241.0]}, {"atom": "Si198", "isotope": "Si-29", "isotropic": -182.7, "principal_values": [-233.7, -157.5, -156.9]}, {"atom": "Si225", "isotope": "Si-29", "isotropic": -162.7, "principal_values": [-194.3, -147.1, -146.6]}, {"atom": "H294", "isotope": "H-1", "isotropic": 66.8, "principal_values": [50.5, 51.0, 98.9]}], "localised_orbitals": [{"eV": 0.16, "spin": "up", "filling": 1.0, "share_on_the_near_atoms": 0.76, "largest_shares": {"Si198": 0.15, "H294": 0.14, "Si202": 0.13, "N238": 0.1}}, {"eV": 1.93, "spin": "down", "filling": 0.0, "share_on_the_near_atoms": 0.84, "largest_shares": {"Si198": 0.18, "Si202": 0.18, "H294": 0.16, "N238": 0.08}}, {"eV": 3.22, "spin": "up", "filling": 0.0, "share_on_the_near_atoms": 0.78, "largest_shares": {"Si198": 0.22, "Si202": 0.2, "H294": 0.12, "N243": 0.05}}, {"eV": 3.76, "spin": "down", "filling": 0.0, "share_on_the_near_atoms": 0.42, "largest_shares": {"Si198": 0.09, "Si202": 0.09, "H294": 0.06, "N135": 0.03}}], "included_correction_for_periodic_images_eV": 0.53}, {"charge": "+1", "net_spin_moment_mu_B": 0, "atoms": [{"atom": "H293", "bonds_angstrom": {"Si202": 1.468}, "iao_charge": -0.16}, {"atom": "H294", "bonds_angstrom": {"N255": 1.011}, "iao_charge": 0.32}, {"atom": "Si202", "bonds_angstrom": {"H293": 1.468, "N289": 1.689, "N247": 1.716, "N284": 1.735}, "bond_angles_degrees": [103.3, 105.9, 106.9, 107.4, 110.4, 122.0], "iao_charge": 1.27, "iao_charge_in_the_clean_stack": 1.49}, {"atom": "Si225", "bonds_angstrom": {"N275": 1.724, "N287": 1.726, "N169": 1.89, "Si198": 2.434}, "bond_angles_degrees": [93.8, 97.0, 101.5, 103.6, 111.9, 141.1], "iao_charge": 1.02, "iao_charge_in_the_clean_stack": 1.5}, {"atom": "Si198", "bonds_angstrom": {"N243": 1.729, "N253": 1.732, "N238": 1.755, "Si225": 2.434}, "bond_angles_degrees": [89.2, 95.6, 105.5, 111.7, 115.7, 137.0], "iao_charge": 1.16, "iao_charge_in_the_clean_stack": 1.47}, {"atom": "N255", "bonds_angstrom": {"H294": 1.011, "Si197": 1.627, "Si207": 1.709}, "bond_angles_degrees": [112.1, 114.9, 117.7], "iao_charge": -1.04, "iao_charge_in_the_clean_stack": -1.11}], "distances_across_the_defect_angstrom": {"Si225–Si198": 2.43, "Si202–Si198": 3.17, "Si202–Si225": 3.45}, "new_bonds_angstrom": {"N169–Si225": 1.89, "Si198–Si225": 2.43, "Si202–H293": 1.47, "N255–H294": 1.01}, "broken_bonds_angstrom": {"Si225–N255": 3.58}, "largest_move_of_a_host_atom_angstrom": {"within 5 Å": 1.52, "beyond": 0.61}, "included_correction_for_periodic_images_eV": 0.12, "near_atoms_angstrom": {"H293": [-0.2, 0.9, 0.1], "Si225": [0.81, -1.46, 0.34], "Si198": [-0.16, -0.62, -1.72], "Si202": [-1.57, 1.02, 0.6], "H294": [1.16, 0.77, 1.91], "N287": [0.7, -1.26, 2.06], "N253": [1.4, -0.06, -2.21], "N238": [-1.52, 0.4, -2.18], "N275": [2.5, -1.27, 0.02], "N284": [-2.83, -0.07, 0.09], "N247": [-1.5, 1.09, 2.31], "H166": [-1.85, -1.71, 1.98], "N243": [-0.52, -2.18, -2.38], "N255": [1.9, 1.29, 2.36], "N289": [-2.13, 2.52, 0.07], "N169": [0.68, -3.27, -0.17], "H156": [0.69, 3.16, -1.31], "N242": [2.07, 2.9, -0.09], "H170": [-0.18, -3.69, 0.18], "Si208": [0.64, -3.29, -1.97], "Si197": [2.58, 2.51, 1.53], "Si207": [1.53, 1.65, 3.99]}}, {"charge": "0", "net_spin_moment_mu_B": 1, "atoms": [{"atom": "H293", "bonds_angstrom": {"Si225": 1.476}, "iao_charge": -0.13}, {"atom": "H294", "bonds_angstrom": {"Si198": 1.49}, "iao_charge": -0.19}, {"atom": "Si202", "bonds_angstrom": {"N289": 1.711, "N284": 1.744, "N247": 1.753}, "bond_angles_degrees": [102.7, 102.9, 110.5], "iao_charge": 1.09, "iao_charge_in_the_clean_stack": 1.49}, {"atom": "Si225", "bonds_angstrom": {"H293": 1.476, "N287": 1.715, "N275": 1.744, "N255": 1.754}, "bond_angles_degrees": [100.7, 101.2, 101.8, 112.8, 118.7, 122.2], "iao_charge": 1.25, "iao_charge_in_the_clean_stack": 1.5}, {"atom": "Si198", "bonds_angstrom": {"H294": 1.49, "N243": 1.718, "N253": 1.737, "N238": 1.744}, "bond_angles_degrees": [99.7, 109.0, 109.2, 110.1, 111.3, 116.3], "iao_charge": 1.26, "iao_charge_in_the_clean_stack": 1.47}], "distances_across_the_defect_angstrom": {"Si202–Si198": 3.04, "Si202–Si225": 3.25, "Si225–Si198": 3.46}, "new_bonds_angstrom": {"Si198–H294": 1.49, "Si225–H293": 1.48}, "largest_move_of_a_host_atom_angstrom": {"within 5 Å": 0.35, "beyond": 0.2}, "hirshfeld_spins": {"Si225": 0.09}, "hyperfine_couplings_MHz": [{"atom": "Si202", "isotope": "Si-29", "isotropic": -1092.4, "principal_values": [-1213.3, -1032.1, -1031.9]}, {"atom": "Si225", "isotope": "Si-29", "isotropic": -215.8, "principal_values": [-244.2, -202.2, -201.1]}, {"atom": "H293", "isotope": "H-1", "isotropic": -29.9, "principal_values": [-51.4, -47.0, 8.7]}, {"atom": "H294", "isotope": "H-1", "isotropic": 26.1, "principal_values": [17.5, 20.2, 40.6]}], "localised_orbitals": [{"eV": 2.16, "spin": "up", "filling": 1.0, "share_on_the_near_atoms": 0.88, "largest_shares": {"Si202": 0.33, "H293": 0.14, "H294": 0.07, "N289": 0.06}}, {"eV": 4.45, "spin": "down", "filling": 0.0, "share_on_the_near_atoms": 0.81, "largest_shares": {"Si202": 0.3, "H293": 0.14, "H294": 0.07, "Si225": 0.06}}], "included_correction_for_periodic_images_eV": 0.0}, {"charge": "−1", "net_spin_moment_mu_B": 0, "atoms": [{"atom": "H293", "bonds_angstrom": {"Si202": 1.439}, "iao_charge": -0.14}, {"atom": "H294", "bonds_angstrom": {"Si225": 1.454}, "iao_charge": -0.15}, {"atom": "Si202", "bonds_angstrom": {"H293": 1.439, "N289": 1.686, "N247": 1.71, "N284": 1.728}, "bond_angles_degrees": [101.9, 104.1, 107.1, 109.2, 113.1, 119.9], "iao_charge": 1.28, "iao_charge_in_the_clean_stack": 1.49}, {"atom": "Si225", "bonds_angstrom": {"H294": 1.454, "N287": 1.738, "N275": 1.745, "Si198": 2.346}, "bond_angles_degrees": [99.6, 100.1, 103.1, 105.2, 106.6, 137.0], "iao_charge": 0.82, "iao_charge_in_the_clean_stack": 1.5}, {"atom": "Si198", "bonds_angstrom": {"N243": 1.723, "N253": 1.753, "N238": 1.771, "Si225": 2.346}, "bond_angles_degrees": [78.7, 105.4, 110.3, 116.6, 117.1, 126.2], "iao_charge": 1.11, "iao_charge_in_the_clean_stack": 1.47}, {"atom": "N255", "bonds_angstrom": {"Si197": 1.61, "Si233": 1.697, "Si207": 1.706}, "bond_angles_degrees": [93.0, 120.2, 145.9], "iao_charge": -1.16, "iao_charge_in_the_clean_stack": -1.11}, {"atom": "Si233", "bonds_angstrom": {"N255": 1.697, "N287": 1.71, "N260": 1.713, "N245": 1.719}, "bond_angles_degrees": [87.1, 106.1, 111.9, 112.1, 112.4, 123.8], "iao_charge": 1.49, "iao_charge_in_the_clean_stack": 1.45}, {"atom": "N279", "bonds_angstrom": {"Si210": 1.643, "Si190": 1.658}, "bond_angles_degrees": [128.6], "iao_charge": -1.2, "iao_charge_in_the_clean_stack": -1.09}], "distances_across_the_defect_angstrom": {"Si225–Si198": 2.35, "Si202–Si225": 3.11}, "new_bonds_angstrom": {"Si198–Si225": 2.35, "Si202–H293": 1.44, "Si223–N250": 2.11, "Si225–H294": 1.45, "Si233–N255": 1.7}, "broken_bonds_angstrom": {"Si233–N279": 2.99}, "largest_move_of_a_host_atom_angstrom": {"within 5 Å": 1.16, "beyond": 0.57}, "localised_orbitals": [{"eV": 0.77, "spin": "both", "filling": 1.0, "share_on_the_near_atoms": 0.53, "largest_shares": {"Si225": 0.1, "Si198": 0.1, "N275": 0.08, "N260": 0.08}}], "included_correction_for_periodic_images_eV": 0.11}], "hydrogen's_vibrations_in_r²SCAN": {"charge": "+1", "stretches_with_only_that_bond's_atoms_moving_per_cm": [{"bond": "Si202–H293", "length_angstrom": 1.468, "with_H": {"harmonic": 2260, "anharmonic_fundamental": 2187}, "with_D": {"harmonic": 1626, "anharmonic_fundamental": 1588}}, {"bond": "N255–H294", "length_angstrom": 1.013, "with_H": {"harmonic": 3492, "anharmonic_fundamental": 3323}, "with_D": {"harmonic": 2551, "anharmonic_fundamental": 2461}}], "harmonic_modes_of_its_H_with_all_other_atoms_held_per_cm": [455, 853, 889, 1025, 2230, 3380], "their_zero_point_energy_eV": {"H": 0.547, "D": 0.387}}, "higher_forms_with_the_passivant": {"charge +3": {"r²SCAN": [{"eV_higher": 0.19, "net_spin_moment_mu_B": 0, "new_bonds_angstrom": {"N133–Si198": 1.88, "Si202–H294": 1.73, "Si225–H294": 1.72, "N253–H293": 1.02}}, {"eV_higher": 0.28, "net_spin_moment_mu_B": 0, "new_bonds_angstrom": {"N133–Si198": 1.89, "H156–N242": 1.04, "Si202–H294": 1.49, "Si225–N245": 1.88, "N253–H293": 1.02}, "broken_bonds_angstrom": {"N155–H156": 1.95}}, {"eV_higher": 0.48, "net_spin_moment_mu_B": 0, "new_bonds_angstrom": {"N133–Si198": 1.88, "Si202–Si225": 2.57, "N253–H293": 1.02, "N275–H294": 1.03}}, {"eV_higher": 0.54, "net_spin_moment_mu_B": 0, "new_bonds_angstrom": {"N133–Si198": 1.9, "Si202–H294": 1.48, "Si225–N245": 1.89, "N238–H293": 1.01}}, {"eV_higher": 0.93, "net_spin_moment_mu_B": 0, "new_bonds_angstrom": {"N133–Si198": 1.89, "Si202–Si225": 2.61, "N238–H294": 1.01, "N287–H293": 1.04}}, {"eV_higher": 1.08, "net_spin_moment_mu_B": 0, "new_bonds_angstrom": {"N133–Si198": 1.98, "Si202–Si225": 2.56, "N275–H293": 1.03, "N287–H294": 1.04}}]}, "charge +2": {"r²SCAN": [{"eV_higher": 0.2, "net_spin_moment_mu_B": 1, "new_bonds_angstrom": {"N169–Si225": 1.88, "Si198–Si225": 2.41, "Si223–N250": 2.11, "Si233–N255": 1.69, "N253–H293": 1.03, "N284–H294": 1.04}, "broken_bonds_angstrom": {"Si225–N255": 3.68, "Si233–N279": 2.95}}, {"eV_higher": 0.28, "net_spin_moment_mu_B": 1, "new_bonds_angstrom": {"Si198–H294": 1.49, "Si225–N245": 1.89, "N253–H293": 1.02}}, {"eV_higher": 0.55, "net_spin_moment_mu_B": 1, "new_bonds_angstrom": {"H160–Si201": 1.79, "N169–Si225": 1.87, "Si198–Si225": 2.37, "Si223–N250": 2.12, "Si233–N255": 1.7, "N238–H293": 1.02, "N253–H294": 1.03}, "broken_bonds_angstrom": {"Si225–N255": 3.67, "Si233–N279": 2.94}}, {"eV_higher": 0.7, "net_spin_moment_mu_B": 1, "new_bonds_angstrom": {"Si225–H294": 1.53, "N238–H293": 1.02}}, {"eV_higher": 0.81, "net_spin_moment_mu_B": 1, "new_bonds_angstrom": {"N173–Si212": 1.83, "Si198–H293": 1.74, "Si202–H293": 1.57, "Si225–N247": 1.76, "Si225–H294": 1.45}, "broken_bonds_angstrom": {"Si212–N247": 3.47, "Si225–N275": 3.0}}, {"eV_higher": 0.92, "net_spin_moment_mu_B": 1, "new_bonds_angstrom": {"H160–Si201": 1.83, "N169–Si225": 1.89, "Si198–Si225": 2.44, "Si223–N250": 2.1, "Si233–N255": 1.71, "N247–H294": 1.03, "N284–H293": 1.04}, "broken_bonds_angstrom": {"Si225–N255": 3.66, "Si233–N279": 2.92}}, {"eV_higher": 1.28, "net_spin_moment_mu_B": 1, "new_bonds_angstrom": {"N133–Si198": 1.9, "Si202–H294": 1.48, "Si225–N245": 1.89, "N253–H293": 1.03}}, {"eV_higher": 2.06, "net_spin_moment_mu_B": 1, "new_bonds_angstrom": {"H160–Si201": 1.78, "N169–Si225": 1.9, "Si198–Si225": 2.33, "Si223–N250": 2.15, "Si233–N255": 1.68, "N238–H294": 1.02, "N287–H293": 1.07}, "broken_bonds_angstrom": {"Si225–N255": 3.65, "Si233–N279": 2.95}}]}, "charge +1": {"HSE06": [{"eV_higher": 0.13, "net_spin_moment_mu_B": 0, "new_bonds_angstrom": {"Si198–Si202": 2.5, "Si225–H294": 1.44, "N253–H293": 1.02}}], "r²SCAN": [{"eV_higher": 0.05, "net_spin_moment_mu_B": 0, "new_bonds_angstrom": {"Si198–Si202": 2.5, "Si225–H294": 1.44, "N253–H293": 1.03}}, {"eV_higher": 0.27, "net_spin_moment_mu_B": 0, "new_bonds_angstrom": {"Si198–H293": 1.73, "Si202–H293": 1.61, "Si225–H294": 1.45}}, {"eV_higher": 0.51, "net_spin_moment_mu_B": 0, "new_bonds_angstrom": {"Si198–Si202": 2.55, "Si225–H294": 1.45, "N284–H293": 1.05}}, {"eV_higher": 0.54, "net_spin_moment_mu_B": 0, "new_bonds_angstrom": {"Si198–H293": 1.48, "Si202–H294": 1.47, "Si225–N245": 1.91}}, {"eV_higher": 1.18, "net_spin_moment_mu_B": 0, "new_bonds_angstrom": {"N173–Si212": 1.84, "Si198–H293": 1.71, "Si202–H293": 1.59, "Si225–N247": 1.8, "Si225–H294": 1.43}, "broken_bonds_angstrom": {"Si212–N247": 3.44, "Si225–N275": 2.75}}, {"eV_higher": 1.93, "net_spin_moment_mu_B": 0, "new_bonds_angstrom": {"Si198–Si225": 2.32, "Si202–Si225": 2.45, "Si223–N250": 2.16, "Si233–N255": 1.71, "N253–H294": 1.02, "N275–H293": 1.03}, "broken_bonds_angstrom": {"Si225–N255": 3.06, "Si233–N279": 2.86}}, {"eV_higher": 2.31, "net_spin_moment_mu_B": 0, "new_bonds_angstrom": {"Si198–Si225": 2.3, "Si202–Si225": 2.45, "Si223–N250": 2.15, "Si233–N255": 1.71, "N238–H293": 1.02, "N275–H294": 1.03}, "broken_bonds_angstrom": {"Si225–N255": 3.08, "Si233–N279": 2.87}}, {"eV_higher": 2.66, "net_spin_moment_mu_B": 0, "new_bonds_angstrom": {"Si198–Si225": 2.3, "Si202–Si225": 2.46, "Si223–N250": 2.16, "Si233–N255": 1.69, "N284–H294": 1.04}, "broken_bonds_angstrom": {"Si225–N255": 3.12, "Si233–N279": 2.9}}]}, "charge 0": {"r²SCAN": [{"eV_higher": 0.1, "net_spin_moment_mu_B": 1, "new_bonds_angstrom": {"Si198–H293": 1.49, "Si202–H294": 1.48}}, {"eV_higher": 0.82, "net_spin_moment_mu_B": 1, "new_bonds_angstrom": {"Si198–Si202": 2.49, "Si225–H294": 1.46, "N253–H293": 1.02}}, {"eV_higher": 0.88, "net_spin_moment_mu_B": 1, "new_bonds_angstrom": {"Si198–Si202": 2.44, "Si225–H293": 1.45, "N243–H294": 1.02}}, {"eV_higher": 1.19, "net_spin_moment_mu_B": 1, "new_bonds_angstrom": {"N173–Si212": 1.84, "Si198–H293": 1.5, "Si225–N247": 1.77, "Si225–H294": 1.44}, "broken_bonds_angstrom": {"Si212–N247": 3.43, "Si225–N275": 2.81}}, {"eV_higher": 1.42, "net_spin_moment_mu_B": 1, "new_bonds_angstrom": {"Si198–Si202": 2.53, "Si225–H294": 1.47, "N238–H293": 1.02}}]}, "charge −1": {"r²SCAN": [{"eV_higher": 0.5, "net_spin_moment_mu_B": 0, "new_bonds_angstrom": {"Si198–Si202": 2.47, "Si198–H293": 1.65, "Si225–H293": 1.78, "Si225–H294": 1.51}}, {"eV_higher": 0.55, "net_spin_moment_mu_B": 0, "new_bonds_angstrom": {"Si198–H293": 1.51, "Si202–Si225": 2.56, "Si202–H294": 1.52}}, {"eV_higher": 0.59, "net_spin_moment_mu_B": 0, "new_bonds_angstrom": {"N169–Si231": 1.81, "H170–H294": 0.74, "Si198–Si202": 2.52, "Si225–H293": 1.44}, "broken_bonds_angstrom": {"N155–Si231": 3.1, "N169–H170": 2.76}}, {"eV_higher": 1.79, "net_spin_moment_mu_B": 0, "new_bonds_angstrom": {"Si198–Si202": 2.35, "Si202–H294": 1.53, "N253–H293": 1.03}}]}}, "charges_tried_and_not_held_with_the_passivant": {"r²SCAN": {"−2": "an electron lay in the stack's own empty states, wholly or in part", "−3": "an electron lay in the stack's own empty states, wholly or in part"}}, "run_times": ["r²SCAN relaxation in our DFT code, 49 runs (291 to 293 atoms): 58 to 576 s each on 16 vCPUs (AMD EPYC, AMD EPYC 9755, Intel Xeon, Intel Xeon 6975P-C).", "search of the defect's forms with the learned potential PET-MAD, 6 runs (291 to 293 atoms): 245 to 636 s each on 16 vCPUs (AMD EPYC, Intel Xeon).", "r²SCAN single point with a search for lower states in our DFT code, 9 runs (291 to 293 atoms): 137 to 378 s each on 16 vCPUs (AMD EPYC, Intel Xeon, Intel Xeon 6975P-C).", "r²SCAN rough single points on the proposed forms in our DFT code, 18 runs (291 to 293 atoms): 26 to 374 s each on 16 vCPUs (AMD EPYC, AMD EPYC 9755, Intel Xeon, Intel Xeon 6975P-C).", "relaxations with a learned potential, and not DFT, 27 runs (291 to 293 atoms): 5 to 22 s each on one shared H100.", "HSE06 relaxation in our DFT code, 5 runs (291 to 293 atoms): 342 to 608 s each on 16 vCPUs (AMD EPYC, AMD EPYC 9755, Intel Xeon 6975P-C).", "HSE06 single point with a search for lower states in our DFT code, 3 runs (291 to 292 atoms): 34 to 40 s each on one H200.", "HSE06 relaxation in our DFT code, 3 runs (291 atoms): 19 to 29 s each on one H200.", "HSE06 relaxation in our DFT code, 12 runs (291 to 293 atoms): 17 to 36 s each on one H100.", "HSE06 single point with a search for lower states in our DFT code, 7 runs (291 to 293 atoms): 34 to 43 s each on one H100.", "r²SCAN relaxation in our DFT code, 74 runs (292 to 293 atoms): 11 to 45 s each on one H100.", "r²SCAN single point with a search for lower states in our DFT code, 11 runs (291 to 293 atoms): 12 to 20 s each on one H100.", "HISS single point with a search for lower states in our DFT code, 6 runs (291 to 293 atoms): 50 to 69 s each on one H100.", "HISS single point with a search for lower states in our DFT code, 3 runs (291 to 292 atoms): 48 to 59 s each on one H200.", "TASK single point with a search for lower states in our DFT code, 4 runs (291 to 292 atoms): 134 to 237 s each on 16 vCPUs (AMD EPYC).", "TASK single point with a search for lower states in our DFT code, 5 runs (293 atoms): 13 to 16 s each on one H100.", "r²SCAN displacements of hydrogen in our DFT code (293 atoms): 1,038 s on 16 vCPUs (Intel Xeon 6975P-C).", "HSE06 relaxation in our DFT code (293 atoms): 917 s on 32 vCPUs (Intel Xeon).", "HSE06 single point with a search for lower states in our DFT code, 3 runs (293 atoms): 617 to 1,173 s each on 32 vCPUs (AMD EPYC, AMD EPYC 9755, Intel Xeon)."]}